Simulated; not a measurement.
{"formula": "Y4AsP3", "space_group": "Cmmm", "property": "orbital make-up of the electronic states", "method": {"name": "r²SCAN, with Löwdin's projections of the states", "program": "our DFT code", "known_error": "In our tests on 61 crystals, our DFT code and VASP agreed within 0.05 eV on a centre and 1 point on a share nine times in ten, but another choice of orbitals often changes a share by 10 to 60% of itself, and typically moves a centre by 0.1 eV, or by 0.3 for an early metal's d and 0.7 for a metal's p."}, "notes": ["Our DFT code projects the states on free atoms' orbitals, made orthogonal by Löwdin's method, and our own script averages over energy, so counts and shares are approximate.", "A shell's centre is the mean energy of the middle 80% of its filled states, over all its element's atoms, and its marks are the means around their 10% and 90% points. Its count includes its share of the bonds, so a formally empty shell has one too.", "Energies are from the Fermi level, and states are counted down to −17 eV. A shell may have gaps between its marks, so its centre is a mean and needn't be a level. Weight in a distant band can pull a mark far out, and the centre too.", "Densities of states are of both spins, and are converged to about 5%, except beside narrow peaks and in dips. Those at the Fermi level are averaged over about 0.1 eV, so beside a steep edge they take in its tail.", "The rest of the states lies in shells that aren't named, such as most elements' outer s, or in no orbital, as between the atoms. Most metals' empty p shells aren't projected on, so their neighbours' counts and shares take in part of that weight.", "The d shell of Y is wide enough to take in part of the neighbours' states, so its weight in the filled states and at the Fermi level can be too high."], "structure": {"cell": {"a": 8.088, "b": 11.437, "c": 4.043}, "sites": [["Y", "4g", 0.2461, 0, 0], ["Y", "4j", 0, 0.2481, 0.5], ["As", "2c", 0.5, 0, 0.5], ["P", "2d", 0, 0, 0.5], ["P", "4e", 0.25, 0.25, 0]], "relaxed_in": "r²SCAN", "starting_structure": "a calculated one from the Alexandria database"}, "values": {"filled_shells": {"Y 4d": {"electrons_per_atom": 1.9, "centre_eV": null, "lower_mark_eV": null, "upper_mark_eV": -1.3}, "As 4s": {"electrons_per_atom": 1.5, "centre_eV": -10.28, "lower_mark_eV": -10.7, "upper_mark_eV": -9.5}, "As 4p": {"electrons_per_atom": 4.0, "centre_eV": -2.13, "lower_mark_eV": -3.5, "upper_mark_eV": -1.1}, "P 3p": {"electrons_per_atom": 4.0, "centre_eV": -2.24, "lower_mark_eV": -3.5, "upper_mark_eV": -1.2}}, "states_at_the_fermi_level_per_eV_per_atom": 0.074, "mean_states_per_eV_per_atom_in_ranges_from_the_fermi_level": {"−1.5 to 0 eV": 0.37, "−0.3 to 0 eV": 0.065, "0 to 0.3 eV": 0.068, "0 to 1.5 eV": 0.17}, "shares_at_the_fermi_level_percent": {"Y 4d": 48, "P 3p": 36, "As 4p": 14, "the rest": 3}, "states_at_the_fermi_level_per_eV_per_atom_of_its_element": {"Y 4d": 0.071, "As 4s": 0.0, "As 4p": 0.082, "P 3p": 0.07}}, "ground_state": {"method": "r²SCAN", "program": "our DFT code", "energy_above_hull_meV_per_atom": 4, "magnetic_order": "none"}, "notes_on_the_results": {"notes": ["Part of Y 4d lies far down, among the s bands, which pull its lower mark down to −8.9 eV, and can pull its centre too, which comes out at −2.85 eV, so neither is given as a value.", "Within 1.5 eV of the Fermi level the density of states, per eV and atom and averaged over about 0.1 eV, is highest (0.88) at the lower end of that range. Within 1.5 eV of the Fermi level it is lowest (0.059) at −0.05 eV."]}, "run_times": {"this_property": ["Our DFT code, r²SCAN single point with density of states (8 atoms, 324 k-points, 1,600-point k-mesh for the density of states): 17 s on 16 vCPUs (AMD EPYC)."]}}